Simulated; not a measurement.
{"step": "CH3CHCH3* → CH3CCH3* + H*", "face": "Ni₂Al₃(10-11)", "about": "Part of a network of reactions for the thermal atomic layer deposition of Ni2Al3 on itself. The slab was cut from the crystal at rev-vdW-DF2's lattice (a = 4.023, c = 4.895 Å), and is 8.5 Å thick, with its lowest 56% of atoms held and Al outermost. In rev-vdW-DF2 it had the lowest surface energy of 27 endings of 9 low-index faces that aren't polar, each in its smallest cell, at chemical potentials midway between those of the film's equilibria with its two neighbouring solids. In rev-vdW-DF2's tests of this slab with Cl, CO and an adatom, a finer k-mesh than the energies' moved an energy of adsorption by up to 0.01 eV (0.9%), a wider cell (where the site was the same) by 0.01 eV (0.9%), and more held layers by 0.04 eV (2.9%), where the percentages are of those energies' mean size.", "method": "Plane-wave PAW DFT in our DFT code. rev-vdW-DF2 made the structures and vibrations, from starts that learned potentials proposed, and r²SCAN+rVV10, optB88-vdW and RPBE are single points on those structures. optB88-vdW is close kin to rev-vdW-DF2, so their agreement shows little, and RPBE has no dispersion, so it binds large fragments too weakly. A star marks what is adsorbed. Each fragment is alone in its cell on a clean face, where a film that grows is crowded and rough. Energies are electronic, with no zero-point energy unless they say so. The slab is Al60Ni30, with its lowest 50 atoms held, in a cell of 1.21 nm² by 25 Å, with a dipole correction. Its k-mesh is 2×2 shifted for structures and 3×3 for energies, which are extrapolated from a Gaussian smearing of 0.2 eV. Each energy had a search for lower electronic states. rev-vdW-DF2's also tested for a magnet, and the other methods have spin only where it found one. Wavenumbers are with the slab held still, so by the reduced mass the stretch of a bond to one of its atoms is too low, by up to about half where that atom is much the lighter. Reactants and products are each at their lowest found, and apart, from runs that aren't among those timed here. Atoms count as bonded within 1.22 times the sum of their covalent radii plus 0.1 Å, and hollows of different stacking aren't told apart.", "search": "The learned potential PET-MAD began 18 scans and 40 guesses with the bonds half made, and refined the lowest, which it also tried at 24 other places. Another learned potential climbed from 32 copies of the lowest tops. DFT tried 3 of the lowest paths, and a lower one may exist. Moves between sites and conformers are taken to be faster than the step. One calculator jumped between all these structures, which is the likely cause of any warning on its trajectory's energy.", "known_errors": ["Against 15 barriers of small molecules on Ru, Rh, Ir and NiAl, derived from measurements (three are those of functionals that match molecular beams, one of them RPBE), the mean absolute error was 0.41 eV (46% of the mean size) in rev-vdW-DF2, 0.50 (55%) in r²SCAN+rVV10, 0.35 (39%) in optB88-vdW and 0.16 (18%) in RPBE. On average rev-vdW-DF2 put the 7 from the gas 0.56 eV (77%) too low, the 5 splittings on the surface 0.29 eV (31%) too low and the 3 recombinations 0.28 eV (22%) too high. In rev-vdW-DF2, 29 differences between them of over 0.2 eV (0.87 on average) were 58% off, and 86% had the right sign. So rev-vdW-DF2 missed our pass mark (0.2 eV and 25%, with differences under 50% off and 85% right in sign). RPBE met it. Trends between faces are barely tested. No measured case had a halogen, a precursor or a large ligand, or was on Mo or a silicide.", "A random 162 steps were searched again on PET-MAD alone, about three times as hard and from another seed. In rev-vdW-DF2 its top was over 0.1 eV lower (about 14% of a typical barrier) in 24, and that much higher in 11. Only 10 of the lower ones were converged saddles that lead to the products, and those were at most 0.5 eV lower.", "As a test of the program alone, VASP made r²SCAN+rVV10 single points on the same structures for 1099 steps of smaller fragments without spin. Its barriers differed from our DFT code's by a mean 0.004 eV (0.6% of their mean size), and by at most 0.03."], "outcome": "The top is a saddle that was converged on DFT's forces, with a negative curvature along its mode. DFT relaxations from its two sides gave the structures before and after it. Those could stop at 0.05 eV/Å, so either may be a shelf and no true minimum.", "top_above_the_reactants_eV": {"rev-vdW-DF2": 1.39, "r²SCAN+rVV10": 1.4, "optB88-vdW": 1.35, "RPBE": 1.41, "range": "0.06 eV, 4% of their mean size (0.05 eV without RPBE)"}, "reaction_energy_eV": {"rev-vdW-DF2": 0.13, "r²SCAN+rVV10": 0.2, "optB88-vdW": 0.09, "RPBE": 0.12, "range": "0.11 eV, 81% of their mean size (0.11 eV without RPBE)", "signs": "agree"}, "rates": {"about": "By transition-state theory, at kT/h over the highest in free energy of the top and the two sides, with no tunnelling, diffusion or count of equivalent paths. Where two fragments meet, a constant is per site, and is to be multiplied by both coverages. The adsorbate's atoms vibrate harmonically on a rigid slab, with imaginary modes and those under 50 cm⁻¹ raised to that, which understates the entropy of what is loosely bound.", "°C": [200, 300, 400], "forward": {"rev-vdW-DF2_zero_point_change_to_the_top_eV": -0.2, "rev-vdW-DF2_prefactor_over_the_top_at_300_°C_per_s": "1.0e+13", "log10_rate_constant_per_s": {"rev-vdW-DF2": [0.2, 2.6, 4.2], "r²SCAN+rVV10": [0.1, 2.4, 4.1], "optB88-vdW": [0.6, 2.9, 4.5], "RPBE": [0.0, 2.4, 4.0], "range": [0.6, 0.5, 0.5], "range_without_RPBE": [0.5, 0.5, 0.4]}}, "backward": {"rev-vdW-DF2_zero_point_change_to_the_top_eV": -0.06, "rev-vdW-DF2_prefactor_over_the_top_at_300_°C_per_s": "4.9e+13", "log10_rate_constant_per_s": {"rev-vdW-DF2": [0.8, 3.1, 4.8], "r²SCAN+rVV10": [1.4, 3.6, 5.1], "optB88-vdW": [0.7, 3.1, 4.7], "RPBE": [0.4, 2.8, 4.5], "range": [1.0, 0.8, 0.6], "range_without_RPBE": [0.7, 0.5, 0.4]}}}, "in_rev-vdW-DF2": {"apart": {"CH3CHCH3*": "C to 1 Al", "CH3CCH3*": "C to 2 Al", "H*": "H to 1 Al"}, "along_the_path": {"before": {"eV_against_the_top_on_the_structures_mesh": -1.38, "parting_C5–H6_Å": 1.11, "bonded": "C to 1 Al"}, "top": {"eV_against_the_top_on_the_structures_mesh": 0.0, "parting_C5–H6_Å": 2.13, "bonded": "C to 1 Al; H to 1 Al"}, "after": {"eV_against_the_top_on_the_structures_mesh": -0.92, "parting_C5–H6_Å": 4.0, "bonded": "C to 2 Al; H to 1 Al"}}, "at_the_top": {"bonds_to_the_slab_Å": {"C5–Al(s)": [1.99], "H6–Al(s)": [1.64]}, "own_bonds_Å": {"C1–C5": 1.49, "C5–C7": 1.5}, "bader_charge_e": -1.25, "bader_charges_e": {"C1": 0.01, "C5": -0.62, "C7": 0.01}, "work_function_eV": {"clean": 3.87, "with_it": 3.73}, "moment_of_the_cell_μB": 0.38, "largest_move_of_a_slab_atom_Å": 0.44, "wavenumbers_cm-1": "482i 78 87 106 128 182 237 255 349 486 488 859 875 948 961 1134 1144 1315 1329 1375 1398 1406 1427 1618 2857 2866 2902 2910 2942 2946", "structure_Å": "C1 0.00 0.00 2.90; H2 -0.82 -0.41 2.29; H3 0.18 -0.70 3.73; H4 -0.38 0.94 3.35; C5 1.24 0.30 2.12; H6 1.85 -1.73 1.89; C7 2.42 0.58 2.99; H8 2.48 -0.09 3.86; H9 2.34 1.61 3.39; H10 3.38 0.53 2.45; Al(s) 1.17 0.76 0.19; Al(s) 1.84 -2.02 0.27"}}, "run_times": ["a search for a fragment's poses with the learned potential PET-MAD (100 atoms): 524 s on 16 vCPUs (AMD EPYC).", "a search for a step's saddles with the learned potential PET-MAD (100 atoms): 971 s on 16 vCPUs (Intel Xeon).", "rev-vdW-DF2 search for a saddle and its ends in our DFT code, with the learned potential PET-MAD choosing the steps (100 atoms): 1,345 s on 16 vCPUs (Intel Xeon).", "rev-vdW-DF2 relaxation of a slab in our DFT code (90 atoms): 31 s on 16 vCPUs (AMD EPYC).", "rev-vdW-DF2 single point on a slab in our DFT code, with a search for lower electronic states, 3 runs (90 to 100 atoms): 43 to 906 s each on 16 vCPUs (AMD EPYC, Intel Xeon).", "r²SCAN+rVV10 single point on a slab in our DFT code, with a search for lower electronic states, 2 runs (90 to 100 atoms): 135 to 964 s each on 16 vCPUs (AMD EPYC, Intel Xeon).", "optB88-vdW single point on a slab in our DFT code, with a search for lower electronic states, 2 runs (90 to 100 atoms): 32 to 209 s each on 16 vCPUs (AMD EPYC).", "RPBE single point on a slab in our DFT code, with a search for lower electronic states, 2 runs (90 to 100 atoms): 42 to 495 s each on 16 vCPUs (AMD EPYC, Intel Xeon).", "searches for saddles and their ends with a learned potential, and not DFT (100 atoms): 18 s on one shared H100.", "rev-vdW-DF2 force constants of an adsorbate by finite differences in our DFT code, 2 runs (100 atoms): 544 to 876 s each on 16 vCPUs (AMD EPYC, Intel Xeon)."]}